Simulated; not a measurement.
{"formula": "Pd2Zn", "space_group": "P-3m1", "property": "optical response and colour of a metal", "method": {"name": "r²SCAN", "program": "dft", "known_error": "In our tests on 21 metals, its reflectance near 633 nm missed the measured one by 4 percentage points in the median, but by 19 to 28 in copper, TiN and AuAl₂, and in an earlier test by 38 in VN."}, "notes": ["The spectrum is that of independent particles, without local fields or spin–orbit coupling. The free electrons' damping isn't calculated, but taken as 0.1 eV. The transitions between bands are smeared by 0.1 eV, and their lifetimes, which would smooth peaks and dips, are left out.", "A reflectance is a flat surface's at normal incidence, and the colour is that of its mirror reflection in daylight. They and ε are means over polarisations. The film is free-standing and has that mean ε, and the sunlight is AM1.5G. The sphere is far smaller than the wavelength, and a value for a range is a mean over photon energy.", "The lowest plasmon is taken as the first energy at which ε₁ rises through zero with an ε₂ under 2, or under 5 if that zero is sharp."], "caution": "The crystal's structure or ground state is in some doubt; see the notes after the results.", "values": {"unscreened_plasma_energy_of_free_electrons_eV": 4.65, "least_unscreened_plasma_energy_over_polarisations_eV": 4.47, "polarisation_of_plasmon_and_onset": "along c", "lowest_plasmon_eV": null, "interband_onset_eV": null, "reflectance_percent": {"450 nm": 56, "550 nm": 57, "633 nm": 58, "650 nm": 60}, "permittivity_at_633_nm": {"ε1": -5.7, "ε2": 17}, "interband_ε2": {"0.5 eV": 36, "0.75 eV": 54, "1 eV": 51, "1.25 eV": 39, "1.5 eV": 25, "2 eV": 17, "3 eV": 10, "5 eV": 5.0}, "plasmonic_quality_−ε1/ε2_at_633_nm": 0.33, "colour_CIELAB": {"L*": 80, "a*": 1, "b*": 1, "C*": 2}, "sunlight_absorbed_by_an_opaque_piece_percent": 37, "daylight_through_a_10_nm_film_percent": 26, "width_of_hyperbolic_range_eV": 0.0, "absorption_of_a_small_sphere_in_water_um2_per_um3": {"400 to 700 nm": 19, "700 to 1350 nm": 4.4}, "mean_interband_ε2_from_800_to_2500_nm": 43}, "structure": {"cell": {"a": 4.325, "c": 5.321}, "sites": [["Pd", "1a", 0, 0, 0], ["Pd", "1b", 0, 0, 0.5], ["Pd", "2d", "1/3", "2/3", 0.2035], ["Zn", "2d", "1/3", "2/3", 0.7009]], "relaxed_in": "r²SCAN", "starting_structure": "a calculated one from the Alexandria database"}, "ground_state": {"method": "r²SCAN", "program": "dft", "energy_above_hull_meV_per_atom": 30, "magnetic_order": "none"}, "notes_on_the_results": {"notes": ["The free electrons' plasma energy is 4.65 eV (4.5 across c and 5.0 along c). The plasmon is given for light polarised along c, where the crystal conducts best. That polarisation's ε₁ first rises through zero at 5.80 eV, but with an ε₂ of 3.8 that is too damped to count as a plasmon. With such a loss a zero counts only if its width is under a fifth of its energy, and this one's width is 4.52 eV. That polarisation has no plasmon up to 24 eV.", "Up to 8 eV, the mean ε₂ of the transitions between bands has a local peak of 52 at 0.8 eV. For light polarised along c, the ε₂ of the transitions between bands is already over 1 at 0.3 eV, the lowest energy that is looked at, so no onset is given.", "At 633 nm, depending on the polarisation, it reflects 57% across c and 61% along c, a contrast of 4 points.", "The absorption of a small sphere of it in water has no strong, clear peak between 0.5 and 5 eV, but rises to 94 μm² per μm³ by 5 eV. The sphere's plasmon needs ε₁ near −3.5 and a small ε₂.", "The remaining notes are on the crystal's structure and ground state.", "The crystal lies 30 meV per atom above another structure of this formula, one from the Materials Project in space group Pnma."]}, "run_times": {"this_property": ["r²SCAN single point with independent-particle optics (6 atoms, 800 k-points, 97 bands, k·p interpolation between the k-points): 85 s on 4 vCPUs (Intel Xeon)."]}}